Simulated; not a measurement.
{"formula": "CaAl2SiO6", "space_group": "P1", "property": "Bader charges", "method": {"name": "r²SCAN, with Bader's analysis of the density", "program": "our DFT code", "known_error": "In our tests on over 100 crystals, our DFT code's and VASP's mean charges of an element differed by 0.01 e in the median, and by about 0.3 e at most, in perchlorates, where our DFT code's match a calculation with all the electrons."}, "notes": ["A Bader charge is not an oxidation state: in a salt it's usually smaller, and in an alloy it also counts how the atoms share the space.", "Our own script averages the atoms' charges, and gives any maximum of the density on a bond between two like atoms of a non-metal or metalloid to those atoms.", "The remaining notes are on the crystal's structure and ground state.", "The gap in r²SCAN is typically 20 to 30% too narrow, by our tests."], "values": {"mean_charges_e": {"Ca": 1.62, "Al": 2.58, "Si": 3.32, "O": -1.69}, "mean_basin_volumes_Å3": {"Ca": 11.3, "Al": 3.4, "Si": 2.7, "O": 14.1}}, "structure": {"cell": {"a": 5.28, "b": 8.648, "c": 9.615, "alpha": 90.12, "beta": 106.12, "gamma": 90.59}, "sites": [["Ca", "1a", 0, 0, 0], ["Ca", "1a", -0.0019, 0.4961, 0.502], ["Ca", "1a", 0.5036, 0.8744, 0.498], ["Ca", "1a", 0.5082, 0.3776, 0], ["Al", "1a", 0.0011, 0.5956, -0.0012], ["Al", "1a", 0.0095, 0.0969, 0.498], ["Al", "1a", 0.041, 0.283, 0.2143], ["Al", "1a", 0.4616, 0.5856, 0.2845], ["Al", "1a", 0.4666, 0.0895, 0.7876], ["Al", "1a", 0.4903, 0.2794, 0.5042], ["Al", "1a", 0.5071, 0.7755, 0.0013], ["Al", "1a", 0.5371, 0.5922, 0.715], ["Si", "1a", 0.0355, 0.7859, 0.7089], ["Si", "1a", 0.5391, 0.0876, 0.21], ["Si", "1a", 0.9672, 0.2841, 0.7891], ["Si", "1a", 0.971, 0.7808, 0.2922], ["O", "1a", 0.0557, 0.4548, 0.8552], ["O", "1a", 0.0646, 0.9478, 0.3648], ["O", "1a", 0.1214, 0.7735, 0.8871], ["O", "1a", 0.1233, 0.2648, 0.4017], ["O", "1a", 0.2243, 0.1756, 0.854], ["O", "1a", 0.2254, 0.6701, 0.3566], ["O", "1a", 0.2647, 0.7154, 0.6457], ["O", "1a", 0.2838, 0.1984, 0.1478], ["O", "1a", 0.3669, 0.6097, 0.0953], ["O", "1a", 0.3772, 0.1011, 0.5985], ["O", "1a", 0.4286, 0.4182, 0.6336], ["O", "1a", 0.4418, 0.92, 0.1388], ["O", "1a", 0.5637, 0.4134, 0.3713], ["O", "1a", 0.5724, 0.9203, 0.8775], ["O", "1a", 0.6362, 0.0971, 0.3885], ["O", "1a", 0.6384, 0.6099, 0.9031], ["O", "1a", 0.7394, 0.7088, 0.3542], ["O", "1a", 0.7425, 0.2138, 0.8576], ["O", "1a", 0.7648, 0.1595, 0.1429], ["O", "1a", 0.7766, 0.6756, 0.6431], ["O", "1a", 0.871, 0.265, 0.6114], ["O", "1a", 0.8844, 0.7734, 0.1146], ["O", "1a", 0.9425, 0.4549, 0.1281], ["O", "1a", 0.9484, 0.9533, 0.6366]], "relaxed_in": "r²SCAN", "starting_structure": "a calculated one from the Open Quantum Materials Database"}, "ground_state": {"method": "r²SCAN", "program": "our DFT code", "energy_above_hull_meV_per_atom": 21, "magnetic_order": "none"}, "run_times": {"this_property": ["Our DFT code, r²SCAN single point with Bader charges (40 atoms, 90 k-points): 31 s on 16 vCPUs (AMD EPYC)."]}}